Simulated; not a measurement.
{"formula": "Pr2O2(CN2)", "space_group": "P-3m1", "property": "elastic stiffness", "method": {"name": "r²SCAN, from the stresses under strains of about 1% with the atoms relaxed, at 0 K", "program": "our DFT code", "known_error": "In our tests of r²SCAN on semiconductors and insulators without moments, the bulk modulus was typically 6% from the measured one (167 crystals), and the shear modulus 4%, mostly too high (57)."}, "notes": ["The constants are the independent ones, in Voigt's notation, with x along a and y in the plane of a and b.", "The first three moduli are a polycrystal's, as Hill's means of Reuss's and Voigt's bounds, and they give the sound speeds and the Debye temperature. The hydrostatic bulk modulus is a single crystal's, in the limit of zero pressure. The minimum conductivity is Cahill's estimate of what vibrations alone would carry in the same solid fully disordered, at high temperature, and isn't the crystal's.", "An elastically stable crystal can still have unstable vibrations.", "With 4f held in the core, any softening from those electrons' order or their response to a strain is left out. In our tests on 19 such crystals of trivalent lanthanides, eight of them elements, the bulk modulus was typically 4% from the measured one.", "The remaining notes are on the crystal's structure and ground state.", "Pr is calculated as trivalent, with its 4f electrons held in the core, so their moment and levels are left out. Its PAW file is pslibrary's, regenerated with an added f projector that was set by agreement with VASP.", "Pr's filled 4f level can really lie above the anions' bands, and narrow the gap greatly.", "The gap in r²SCAN is usually too narrow, unless a real 4f level lies inside it."], "caution": "Some of these results are doubtful; see the notes after them.", "values": {"bulk_modulus_GPa": 113, "shear_modulus_GPa": 22.1, "young_modulus_GPa": 62.3, "poisson_ratio": 0.41, "elastically_stable": true, "elastic_constants_GPa": {"C11": 170, "C12": 82.1, "C13": 79.6, "C33": 193, "C44": 6.6, "C14": -2.3}, "density_g_per_cm3": 5.19, "hydrostatic_bulk_modulus_GPa": 112, "bulk_modulus_bounds_GPa": [112, 113], "shear_modulus_bounds_GPa": [13.4, 30.8], "universal_anisotropy_index": 6.5, "bulk_over_shear_modulus": 5.09, "young_moduli_along_x_y_z_GPa": [118, 118, 143], "linear_compressibilities_along_x_y_z_per_TPa": [3.15, 3.15, 2.58], "longitudinal_sound_speed_km_per_s": 5.23, "transverse_sound_speed_km_per_s": 2.07, "mean_sound_speed_km_per_s": 2.34, "debye_temperature_K": 276, "minimum_lattice_thermal_conductivity_W_per_m_K": 0.81}, "structure": {"cell": {"a": 3.949, "c": 8.386}, "sites": [["Pr", "2d", "1/3", "2/3", 0.3184], ["C", "1a", 0, 0, 0], ["O", "2d", "1/3", "2/3", 0.6037], ["N", "2c", 0, 0, 0.1465]], "relaxed_in": "r²SCAN", "starting_structure": "a calculated one from the Materials Project"}, "ground_state": {"method": "r²SCAN", "program": "our DFT code", "energy_above_hull_meV_per_atom": 0, "magnetic_order_without_4f_moments": "none"}, "notes_on_the_results": {"notes": ["The crystal is so anisotropic that its polycrystal's shear modulus, and what follows from that, is only a rough guide."]}, "run_times": {"this_property": ["Our DFT code, r²SCAN relaxation in a fixed cell for the elastic constants, 4 runs (7 atoms, 243 k-points): from 8 s (4 steps) to 23 s (5 steps) on 16 vCPUs, summing to 51 s.", "Our DFT code, r²SCAN relaxation in a fixed cell for the elastic constants (7 atoms, 243 k-points, 2 steps): 10 s on 4 vCPUs (AMD EPYC).", "Together these used 14 vCPU-minutes."]}}